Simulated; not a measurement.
{"formula": "SrIr3Si2", "space_group": "P6/mmm", "property": "electric field gradients and quadrupole couplings", "method": {"name": "r²SCAN", "program": "dft", "known_error": "These runs use's own PAW data, which differ from the ground state's."}, "notes": ["The gradients are for atoms at rest. Vzz is the tensor's principal value of largest size. A coupling is the size of eQVzz/h, for the isotope's tabulated quadrupole moment Q (Stone, IAEA, INDC(NDS)-0833, 2021).", "Spin–orbit coupling is left out, which can move the gradients at and beside Ir. In our tests it moved some heavy elements' by next to nothing, and Bi's in Bi₂Se₃ by over half."], "caution": "Some of these results are doubtful; see the notes after them.", "values": {"sites": {"Sr": {"Vzz_1e21_V_per_m2": 5.15, "asymmetry": 0.0, "isotope": "87Sr", "quadrupole_coupling_size_MHz": 38.0, "highest_NQR_line_MHz": 6.33}, "Ir": {"Vzz_1e21_V_per_m2": 11.6, "asymmetry": 0.15, "Vzz_axis": "along c", "isotope": "191Ir", "quadrupole_coupling_size_MHz": 229, "highest_NQR_line_MHz": 115}, "Si": {"Vzz_1e21_V_per_m2": -2.79, "asymmetry": 0.0}}}, "structure": {"cell": {"a": 5.685, "c": 3.601}, "sites": [["Sr", "1a", 0, 0, 0], ["Ir", "3g", 0.5, 0, 0.5], ["Si", "2c", "1/3", "2/3", 0]], "relaxed_in": "r²SCAN", "starting_structure": "a calculated one from the Open Quantum Materials Database"}, "ground_state": {"method": "r²SCAN", "program": "dft", "energy_above_hull_meV_per_atom": 21, "magnetic_order": "none"}, "notes_on_the_results": {"notes": ["At Ir, a coarser mesh of k-points changes the gradient by 9%.", "By Löwdin's projections in the DFT code, Ir's d orbitals hold 8.14 electrons, and dxy + dx²−y² − (dxz + dyz)/2 − dz² is 0.00, with z along the axis of Vzz. These counts move charge from anions to cations, so they compare only between sites with like neighbours, and to about 0.03 electron. A positive imbalance makes Vzz more positive, but uneven p orbitals, which aren't counted, often outweigh it.", "The gradient at Ir is less sure than the known error says.", "At Sr and Si, a coarser mesh of k-points may change the gradient by up to a quarter, or by 0.04 × 10²¹ V/m² where it is small.", "The remaining notes are on the crystal's structure and ground state.", "The crystal lies 21 meV per atom above another structure of this formula, one built by analogy with a form of PrIr₃Si₂, in space group Imma."]}, "run_times": {"this_property": ["r²SCAN single point with electric field gradients (6 atoms, 5,175 k-points): 25 s on 4 vCPUs (Intel Xeon).", "r²SCAN single point with electric field gradients on a coarser k-mesh as a check (6 atoms, 2,178 k-points): 32 s on 4 vCPUs (Intel Xeon).", "r²SCAN single point (6 atoms, 1,134 k-points): 13 s on 4 vCPUs (AMD EPYC).", "Together these used 4.7 vCPU-minutes."]}}